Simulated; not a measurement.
{"formula": "BaSr2Ga2", "space_group": "Cmc2_1", "property": "relaxed structure and formation energy", "method": {"name": "r²SCAN+rVV10", "program": "dft", "known_error": "On layered crystals in our tests, it missed measured formation enthalpies by 0.08 eV per atom and volumes by 1.9% on average. Its competing phases and elements may have used any of our builds. Put on one zero, their energies agreed within 0.13 meV per atom in nine of ten, but about one magnetic run in fifty ended in another state."}, "notes": ["A learned potential took the relaxation's first steps, and DFT finished it. No distortion of lower symmetry was looked for, except any that an order of spins or orbitals brings, so the crystal may be unstable against one.", "The states at the Fermi level are averaged over about 0.1 eV.", "A label such as Sr1 counts that element's sites, in the structure's order."], "caution": "Some of these results are doubtful; see the notes after them.", "values": {"formation_energy_eV_per_atom": -0.377, "cohesive_energy_eV_per_atom": 2.81, "band_gap_eV": 0.0, "states_at_fermi_level_per_eV_per_atom": 0.55, "unenhanced_sommerfeld_coefficient_mJ_per_K2_per_mol_of_atoms": 1.3, "density_g_per_cm3": 3.97, "volume_Å3_per_atom": 37.85, "magnetic_order": "antiferromagnetic", "kind_of_order_is_decided_in_this_method": false, "net_moment_μB_per_formula_unit": 0.0, "dimensions_of_bonding": 2, "is_polar": true, "nearest_neighbours_Å": {"Ga–Ga": 2.66, "Sr–Ga": 3.29, "Ba–Ga": 3.37}, "neighbours": {"Ba": "4 Ga (2 at 3.37, 1 at 3.49 and 1 at 3.76 Å) and 6 Sr (2 at 4.21, 2 at 4.23 and 2 at 4.28 Å)", "Sr1": "7 Ga (6 at 3.32 to 3.39 and 1 at 3.99 Å), 4 Sr at 4.19 Å and 2 Ba at 4.28 Å", "Sr2": "3 Ga at 3.29 Å and 4 Ba (2 at 4.21 and 2 at 4.23 Å)", "Ga1": "2 Ga at 2.66 Å (113° apart), 5 Sr (2 at 3.29, 2 at 3.37 and 1 at 3.39 Å) and 2 Ba at 3.49 and 3.76 Å", "Ga2": "2 Ga at 2.66 Å (113° apart), 5 Sr (4 at 3.29 to 3.39 and 1 at 3.99 Å) and 2 Ba at 3.37 Å"}, "energy_above_hull_meV_per_atom": null}, "structure": {"cell": {"a": 4.431, "b": 25.119, "c": 6.802}, "sites": [["Ba", "4a", 0, 0.104, 0], ["Sr", "4a", 0, 0.2704, 0.2258], ["Sr", "4a", 0, 0.4425, 1.0017], ["Ga", "4a", 0, 0.1539, 0.4787], ["Ga", "4a", 0, 0.327, 0.7734]], "relaxed_in": "r²SCAN+rVV10", "before_relaxation": {"source": "a calculated one from the Alexandria database", "space_group": "Cmc2_1", "cell": {"a": 4.497, "b": 25.429, "c": 6.805}, "sites": [["Ba", "4a", 0, 0.1043, 0], ["Sr", "4a", 0, 0.2706, 0.2297], ["Sr", "4a", 0, 0.4417, 0.9994], ["Ga", "4a", 0, 0.154, 0.4837], ["Ga", "4a", 0, 0.3271, 0.7726]]}}, "notes_on_the_results": {"notes": ["The energy above the hull has no value, since the competing phases weren't searched for spins that no one atom holds, which could lower them too. Nor were the elements, so the formation energy may be too low. The crystal's state without spin lies at least 50 meV per atom above the hull, by our list of measured and predicted phases in the same method, and perhaps much more.", "The strongest bonds, judged by their lengths, form layers, and the shortest contact between those is Sr–Sr at 4.46 Å.", "The formation energy is relative to bcc Ba, fcc Sr (ferromagnetic in r²SCAN+rVV10, unlike the real metal; the moments lower that metal by about 8 meV per Sr atom) and α-Ga.", "The magnetic order is undecided, since the lowest states are too close to rank with confidence. The spin density's absolute value adds up to 1.29 μB per formula unit, and the moments within atomic spheres, without their signs, to 0.17. Before it's relaxed, this state lies 9.2 meV per atom below the one without spin. Another pattern of the spins is too close in energy to rank, so the pattern is in doubt, and with it the bands near the Fermi level. DFT often gives a metal weak moments that the real one lacks, so this one's may not be real.", "The lowest ferrimagnetic state lies 0.9 meV per atom above this one, with the full k-points and before either is relaxed.", "The Sr–Sr contact of 4.46 Å isn't counted as a bond, but is at most 5% longer than the bonds in Sr metal, so the crystal's bonding may well be three-dimensional after all."]}, "run_times": {"relaxation_and_ground_state": ["The learned potential PET-MAD, first guess at the structure, which DFT may not use (10 atoms): 10 s on 4 vCPUs (AMD EPYC).", "r²SCAN+rVV10 single point, 2 runs (10 atoms): 24 s (120 k-points, light settings) and 53 s (36 k-points, spin-polarised) on 4 vCPUs (AMD EPYC).", "r²SCAN+rVV10 single point (10 atoms, 120 k-points, spin-polarised, light settings): 25 s on 16 vCPUs (AMD EPYC).", "r²SCAN+rVV10 relaxation, 2 runs (10 atoms): 20 s (288 k-points, 2 steps) and 24 s (120 k-points, 6 steps) on 16 vCPUs (AMD EPYC).", "r²SCAN+rVV10 single point, 17 runs: from 21 s (10 atoms, 48 k-points, light settings) to 19 min (10 atoms, 288 k-points, spin-polarised) on 4 vCPUs (Intel Xeon), summing to 69 min.", "r²SCAN+rVV10 single point, 2 runs (20 atoms, 144 k-points, spin-polarised): 2.2 to 2.7 min each on 16 vCPUs (Intel Xeon).", "r²SCAN+rVV10 relaxation, 2 runs (20 atoms, spin-polarised): 89 s (48 k-points, 5 steps) and 4.6 min (144 k-points, 2 steps) on 16 vCPUs (Intel Xeon).", "r²SCAN+rVV10 single point with band energies (20 atoms, 144 k-points, bands at 82 k-points, spin-polarised): 17 min on 16 vCPUs (Intel Xeon).", "Together these used 12 vCPU-hours."]}}